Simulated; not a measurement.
{"formula": "Sc3Mg2Ru", "space_group": "Cmmm", "property": "Bader charges", "method": {"name": "r²SCAN, with Bader's analysis of the density", "program": "our DFT code", "known_error": "In our tests on over 100 crystals, our DFT code's and VASP's mean charges of an element differed by 0.01 e in the median, and by about 0.3 e at most, in perchlorates, where our DFT code's match a calculation with all the electrons."}, "notes": ["Sites are numbered by element in the order of the structure's list, and are given only where an element's atoms differ by 0.05 e or more.", "A Bader charge is not an oxidation state: in a salt it's usually smaller, and in an alloy it also counts how the atoms share the space.", "Our own script averages the atoms' charges, and gives any maximum of the density on a bond between two like atoms of a non-metal or metalloid to those atoms.", "Electrons between the atoms, as in an electride, count as an atom's unless the density has a maximum there."], "caution": "The crystal's structure or ground state is in some doubt; see the notes after the results.", "structure": {"cell": {"a": 4.727, "b": 14.004, "c": 7.557}, "sites": [["Sc", "4k", 0, 0, 0.2855], ["Sc", "8n", 0, 0.3248, 0.2952], ["Mg", "2b", 0.5, 0, 0], ["Mg", "2c", 0.5, 0, 0.5], ["Mg", "4i", 0, 0.1658, 0], ["Ru", "4j", 0, 0.1623, 0.5]], "relaxed_in": "r²SCAN", "starting_structure": "a calculated one from the Alexandria database"}, "values": {"mean_charges_e": {"Sc": 1.24, "Mg": -0.04, "Ru": -3.62}, "charges_of_unlike_sites_e": {"Sc1": 1.19, "Sc2": 1.26, "Mg1": 0.11, "Mg2": 0.02, "Mg3": -0.15}, "mean_basin_volumes_Å3": {"Sc": 14.2, "Mg": 21.5, "Ru": 39.5}}, "ground_state": {"method": "r²SCAN", "program": "our DFT code", "energy_above_hull_meV_per_atom": 10, "magnetic_order": "none"}, "notes_on_the_results": {"notes": ["The remaining notes are on the crystal's structure and ground state.", "Another structure of this formula, one from Alexandria in space group P4/mmm, lies 9 meV per atom below the crystal."]}, "run_times": {"this_property": ["Our DFT code, r²SCAN single point with Bader charges (12 atoms, 384 k-points): 20 s on 16 vCPUs (AMD EPYC)."]}}